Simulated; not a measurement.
{"formula": "Tb3CuSiSe7", "space_group": "P6_3", "property": "point defect", "of": {"defect": "Si vacancy"}, "method": {"name": "HSE06 supercell at one k-point, with the atoms held where r²SCAN left them after a search in PBEsol, and corrected for its size", "program": "VASP 6.6.1, with our DFT code for the band gap and the permittivities, and pydefect 0.10.1 for the correction"}, "notes": ["Charges from +2 to −4 were calculated, in a supercell of 48 atoms whose images lie 10.3 Å apart. There, at one mean-value k-point, away from Γ, VASP relaxed 47 defect structures with PBEsol, and then, with r²SCAN, the best at each charge that the defect held. A relaxation stops, often at its first step in the second functional, once it is predicted to gain under 4 meV more in the first or 8 meV in the second, and that gain is counted. One that runs out of steps may have up to 50 meV left. The size correction (after Kumagai and Oba) uses a static permittivity of 15.8 to 17.4 by axis.", "At a charge of −2 or above, the vacancy's holes can bond the anions around it in many ways. So further starting structures brought those anions together, or moved one towards the empty site. The most promising new structures, if any, were also relaxed in r²SCAN, and count where it finds them clearly lower. A still lower one isn't ruled out.", "The remaining notes are on the crystal's structure and ground state.", "Tb is calculated as trivalent, with its 4f electrons held in the core, so their moment and levels are left out. Its PAW file is pslibrary's, regenerated with an added f projector that was set by agreement with VASP.", "r²SCAN puts Cu's and Ag's filled d levels too high, so such a compound's gap is typically 0.6 to 1.1 eV too narrow, and can close."], "caution": "Some of these results are doubtful; see the notes after them.", "structure": {"cell": {"a": 10.329, "c": 6.017}, "sites": [["Tb", "6c", 0.1328, 0.3562, 0], ["Cu", "2a", 0, 0, 0.452], ["Si", "2b", "1/3", "2/3", 0.5903], ["Se", "2b", "1/3", "2/3", 0.2162], ["Se", "6c", 0.0985, 0.2595, 0.468], ["Se", "6c", 0.1017, 0.5794, 0.7425]], "relaxed_in": "r²SCAN", "starting_structure": "a calculated one from the Materials Project"}, "values": {"host_band_gap_eV": 2.35, "stable_charges": [2, 1, 0, -2, -4], "further_charges_may_be_stable": true, "transition_levels": [{"charges": "+2/+1", "above_valence_band_eV": 0.74, "below_conduction_band_eV": 1.61}, {"charges": "+1/0", "above_valence_band_eV": 0.84, "below_conduction_band_eV": 1.51}, {"charges": "0/-2", "above_valence_band_eV": 1.07, "below_conduction_band_eV": 1.28}, {"charges": "-2/-4", "above_valence_band_eV": 1.51, "below_conduction_band_eV": 0.84}]}, "ground_state": {"method": "r²SCAN", "program": "our DFT code", "energy_above_hull_meV_per_atom": 0, "magnetic_order_without_4f_moments": "none"}, "notes_on_the_results": {"notes": ["VASP then ran HSE06 on eight of the defect's structures and on the perfect cell, with the atoms held. Those are the states that were stable in r²SCAN or might become so, and the hybrid hasn't tested any other charge. The valence-band top is the perfect cell's highest level, moved by r²SCAN's step from its k-point to the true top, and the gap of 2.4 eV is HSE06's by our DFT code. The 4f electrons of Tb are held in the core, so any band edge, level or trapping that they would bring is left out.", "As the Fermi level rises through the gap, the defect's charge goes from +2 to +1, then 0, then −2, then −4. (+2/+1) lies 0.74 eV above the valence-band top and 1.61 eV below the conduction-band bottom. (+1/0) lies 0.84 eV above the valence-band top and 1.51 eV below the conduction-band bottom. (0/−2) lies 1.07 eV above the valence-band top and 1.28 eV below the conduction-band bottom. It takes more than one electron at once (negative U), and there the charge −1 lies 0.13 eV higher. (−2/−4) lies 1.51 eV above the valence-band top and 0.84 eV below the conduction-band bottom. It takes more than one electron at once (negative U), and there the charge −3 lies 0.17 eV higher.", "Counting from the valence-band top, the study from r²SCAN's energies, in the same gap, has (+2/+1) at 0.74 eV; (+1/0) at 0.83 eV; (0/−2) at 0.99 eV; (−2/−4) at 1.45 eV. Not all of that study's levels are settled.", "At a charge of −4, its 4 nearest Se (at first 2.25 to 2.28 Å away) move about 0.1 Å outwards. At a charge of −2, one Se atom nearby moves 1.0 Å, and then has 1 Se at 2.45 Å. At a charge of 0, one Se atom nearby moves 1.5 Å towards the site, and then has 2 Se at 2.42 Å. At a charge of +1, with one unpaired electron and 77% of the atoms' spin on two Se, one Se atom nearby moves 1.8 Å, into the empty site, and then has 2 Se at 2.40 Å. At a charge of +2, one Se atom nearby moves 2.1 Å, into the empty site, and then has 3 Se at 2.38 to 2.42 Å.", "At a charge of +2 it has in effect become Se on Si's site beside a vacancy of Se. No barrier to that change was calculated, so a plain vacancy may persist, with other levels. Only the nearest neighbours are listed, so longer bonds may be left out.", "The study in r²SCAN has these doubts, which the hybrid hasn't tested. With the Fermi level at the conduction-band bottom, Cu on Si's site and a distant vacancy of Cu together cost 1.4 eV less, so there this vacancy may turn into such a pair.", "The charge +1 is stable by only 0.05 eV, which is within this method's error, so it may not be stable at all."], "on_the_method": {"known_error": "This sort of defect wasn't checked systematically, but donors' levels deeper than 0.1 eV were 0.3 eV from measured ones on average, and anion vacancies' 0.5 eV."}}, "run_times": {"this_property": ["Our DFT code, r²SCAN single point (24 atoms, 36 k-points): 37 s on 4 vCPUs (Intel Xeon).", "Our DFT code, HSE06 single point with band energies (24 atoms, 36 k-points, bands at 2 k-points): 7.5 min on 32 vCPUs (Intel Xeon).", "Our DFT code, r²SCAN single point with band energies (24 atoms, 45 k-points, bands at 4 k-points): 41 s on 4 vCPUs (Intel Xeon).", "Our DFT code, r²SCAN DFPT Γ-point phonons, permittivity and Born charges with their ground state (24 atoms, 45 k-points, 288-point k-mesh for the field's response in a reduced basis): 69 min on 16 vCPUs (AMD EPYC).", "pydefect, finite-size charge corrections, 57 runs: 2 to 6 s each on 4 vCPUs (AMD EPYC), summing to 2.8 min.", "Its runs, timed or not, include those on the perfect crystal, and the semilocal search for the defect's structures."]}}